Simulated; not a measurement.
{"formula": "EuSe2", "space_group": "I4/mcm", "property": "relaxed structure and ground state", "method": {"name": "r²SCAN", "program": "ABINIT 10.8.3", "in_general": "The crystal is relaxed with density functional theory in ABINIT, a plane-wave PAW code, using r²SCAN, a meta-GGA functional, with spin. DFT starts from a learned potential's guess (PET-MAD or PET-OMat) where that lies near the starting structure, and from the starting structure too where the guess goes far. A few collinear magnetic orders are tried wherever a moment survives, and the relaxation keeps the starting symmetry unless such an order lowers it. All this is at 0 K, for perfectly ordered crystals, without zero-point energy, spin–orbit coupling, a Hubbard U or long-range dispersion forces. ABINIT's PAW files are the JTH set, which was made with PBE.", "caveats": ["r²SCAN can make the volume of a compound of divalent Eu 5% too small. It also binds trivalent Eu too weakly, by about 0.6 eV for each Eu atom beyond its usual error, in our test against measurement.", "The ground state's runs didn't search the filling of the open d or f shell, so a state of lower energy, perhaps with a gap, may have been missed."]}, "notes": ["r²SCAN can make the volume of a compound of divalent Eu 5% too small. It also binds trivalent Eu too weakly, by about 0.6 eV for each Eu atom beyond its usual error, in our test against measurement."], "caution": "Some of these results are doubtful; see the notes after them.", "structure": {"cell": {"a": 6.372, "c": 7.645}, "sites": [["Eu", "4a", 0, 0, 0.25], ["Se", "8h", 0.1372, 0.6372, 0]], "relaxed_in": "r²SCAN", "starting_structure": "a calculated one from the Alexandria database", "before_relaxation": {"space_group": "I4/mcm", "cell": {"a": 6.371, "c": 7.768}, "sites": [["Eu", "4a", 0, 0, 0.25], ["Se", "8h", 0.1379, 0.6379, 0]]}}, "values": {"volume_Å3_per_atom": 25.86, "density_g_per_cm3": 6.63, "band_gap_eV": 0.0, "magnetic_order": "ferromagnetic", "net_spin_moment_μB_per_formula_unit": 7.0, "largest_atomic_spin_moment_μB": 6.74}, "notes_on_the_results": {"notes": ["Relaxed EuSe₂: space group I4/mcm, 6 atoms in the primitive cell, 25.86 Å³ per atom, 6.63 g/cm³", "Neighbours: Eu has 8 Se at 3.12 Å and 2 Eu at 3.82 Å [EuSe₈ square antiprism]. Se has 1 Se at 2.47 Å and 4 Eu at 3.12 Å.", "Magnetism: undecided, since the lowest states are too close to rank with confidence. One has opposed spins and no net moment, and the results here are for another, which is ferromagnetic, with a net moment of 7.00 μB per formula unit (μ₀M = 1.051 T). The pairs that Se bridges at over 140° are Eu–Se–Eu at 5.91 Å (142°). The moments within atomic spheres, whose radii are about 0.4 of each atom's shortest bond and so grow with it, are Eu 6.74 μB.", "This is the lowest state found from seven collinear starts. On the structure relaxed from parallel spins, rougher runs with fewer k-points give the states these energies in meV per Eu, by the share of Eu–Eu pairs that are opposed: parallel, 0; none at 3.82 Å, half at 4.51 Å and half at 5.91 Å, +2.6; none at 3.82 Å, all at 4.51 Å and all at 5.91 Å, +2.7; half at 3.82 Å, half at 4.51 Å and half at 5.91 Å, +4.8. With the full k-points, and relaxed only where that promised a gain, the best other state lies 1.9 meV per Eu higher. The list leaves out further states, from +5.6 up.", "Band gap (r²SCAN): none, as the valence and conduction bands overlap, by at least 0.32 eV. The density of states at the Fermi level, averaged over about 0.1 eV, is 0.26 per eV per atom. Its spin polarisation is 80%, in favour of the majority spin. It is on the verge of being a half-metal, and isn't counted as one: the minority spin has a gap of 0.95 eV, with the Fermi level within 0.05 eV of its upper edge. But r²SCAN puts europium's filled 4f states too high, which often closes a gap, and makes what is said of the two spins unreliable. The electrons here nearly fill whole bands, so the real crystal may well be a semiconductor."], "on_the_method": {"caveats": ["The density of states at the Fermi level, averaged over about 0.1 eV, is 0.26 per eV per atom. Its spin polarisation is 80%, in favour of the majority spin. It is on the verge of being a half-metal, and isn't counted as one: the minority spin has a gap of 0.95 eV, with the Fermi level within 0.05 eV of its upper edge. But r²SCAN puts europium's filled 4f states too high, which often closes a gap, and makes what is said of the two spins unreliable."]}}, "run_times": {"this_calculation": ["The learned potential PET-OMat, first guess at the structure, which DFT may not use (6 atoms): 10 s on 4 vCPUs (AMD EPYC).", "ABINIT, r²SCAN single point, 13 runs (spin-polarised): from 5.0 min (6 atoms, 3×3×3 k-mesh, light settings) to 5.9 h (12 atoms, 256 k-points) on 16 vCPUs, summing to 22 h.", "The learned potential PET-OMat, finite-difference Hessian to precondition DFT's relaxation (6 atoms): 13 s on 4 vCPUs (AMD EPYC).", "ABINIT, r²SCAN relaxation (6 atoms, 5×5×5 k-mesh, spin-polarised, 4 steps): 14 min on 16 vCPUs (AMD EPYC).", "ABINIT, r²SCAN single point with band energies (6 atoms, 8×8×8 k-mesh, bands at 384 k-points, spin-polarised): 43 min on 16 vCPUs (Intel Xeon).", "Together these used 363 vCPU-hours."]}}